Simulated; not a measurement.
{"formula": "AgCuPtF6", "space_group": "P4_2nm", "property": "relaxed structure and formation energy", "method": {"name": "r²SCAN", "program": "our DFT code", "known_error": "On oxides and halides in our tests, it missed measured formation enthalpies by 0.07 eV per atom and volumes by 1% on average. Its competing phases and elements may have used any of our builds. Put on one zero, their energies agreed within 0.13 meV per atom in nine of ten, but about one magnetic run in fifty ended in another state."}, "notes": ["A learned potential took the relaxation's first steps, and DFT finished it. No distortion of lower symmetry was looked for, except any that an order of spins or orbitals brings, so the crystal may be unstable against one.", "The values with spin–orbit coupling rest on a further run, with no atom moved. All the others leave it out. In our tests on six compounds, our DFT code and VASP differed by 0.01 eV per atom on average in the coupling's effect on the formation energy.", "The hull is built from a list of measured and predicted phases of these elements, in the same method. Most of those were relaxed by a learned potential and then loosely by DFT, which in a few left the potential's cell as it was.", "In our tests the cohesive energies of 22 transition metals missed by 0.4 eV per atom on average, and a compound carries its elements' errors in proportion.", "A label such as F1 counts that element's sites, in the structure's order.", "The formation energy is relative to fcc Ag, fcc Cu, fcc Pt and F₂ molecules.", "Our list of phases has no other structure of this formula, so none was compared.", "r²SCAN puts Cu's and Ag's filled d levels too high, so such a compound's gap is typically 1 to 2 eV too narrow, and can close."], "caution": "Some of these results are doubtful; see the notes after them.", "structure": {"cell": {"a": 4.989, "c": 9.993}, "sites": [["Ag", "2a", 0, 0, 0], ["Cu", "2a", 0, 0, 0.3258], ["Pt", "2a", 0, 0, 0.6675], ["F", "4c", 0.1749, 0.1749, 0.5103], ["F", "4c", 0.2057, 0.2057, 0.8068], ["F", "4c", 0.217, 0.217, 0.1819]], "relaxed_in": "r²SCAN", "before_relaxation": {"source": "a calculated one from the Alexandria database", "space_group": "P4_2nm", "cell": {"a": 5.058, "c": 10.157}, "sites": [["Ag", "2a", 0, 0, 0], ["Cu", "2a", 0, 0, 0.3247], ["Pt", "2a", 0, 0, 0.6667], ["F", "4c", 0.1749, 0.1749, 0.5091], ["F", "4c", 0.2044, 0.2044, 0.8075], ["F", "4c", 0.2154, 0.2154, 0.1815]]}}, "values": {"formation_energy_eV_per_atom": -1.432, "energy_above_hull_meV_per_atom": 119, "cohesive_energy_eV_per_atom": 3.4, "band_gap_eV": 0.59, "gap_is_direct": false, "least_direct_gap_eV": 0.64, "density_g_per_cm3": 6.42, "volume_Å3_per_atom": 13.82, "magnetic_order": "none", "formation_energy_with_spin_orbit_eV_per_atom": -1.446, "band_gap_with_spin_orbit_eV": 0.6, "least_direct_gap_with_spin_orbit_eV": 0.64, "dimensions_of_bonding": 3, "is_polar": true, "nearest_neighbours_Å": {"Pt–F": 2.0, "Cu–F": 2.08, "Ag–F": 2.3}, "neighbours": {"Ag": "6 F (2 at 2.30, 2 at 2.38 and 2 at 2.42 Å) [AgF₆ octahedron, angles 74 to 103°]", "Cu": "6 F (2 at 2.08, 2 at 2.10 and 2 at 2.22 Å) [CuF₆ octahedron, angles 68 to 99°]", "Pt": "6 F (4 at 2.00 and 2 at 2.01 Å) [PtF₆ octahedron, angles 76 to 96°]", "F1": "1 Pt at 2.00 Å, 1 Cu at 2.22 Å and 1 Ag at 2.30 Å", "F2": "1 Pt at 2.01 Å, 1 Cu at 2.08 Å (Pt–F–Cu 141°) and 1 Ag at 2.42 Å", "F3": "1 Pt at 2.00 Å, 1 Cu at 2.10 Å (Pt–F–Cu 141°) and 1 Ag at 2.38 Å"}, "shortest_distances_of_other_pairs_Å": {"Ag–Cu": 3.26, "Ag–Pt": 3.32, "Cu–Pt": 3.41}, "lowest_mixture_of_other_formulas": [{"formula": "Ag2PtF6", "space_group": "P4_2/mnm", "share_of_atoms": 0.5, "formation_energy_eV_per_atom": -1.451, "structure_is_from": "OQMD"}, {"formula": "CuF2", "space_group": "P2_1/c", "share_of_atoms": 0.25, "formation_energy_eV_per_atom": -1.833, "structure_is_from": "the Materials Project"}, {"formula": "CuPtF6", "space_group": "P-1", "share_of_atoms": 0.222, "formation_energy_eV_per_atom": -1.656, "structure_is_from": "the Materials Project"}, {"formula": "Pt", "share_of_atoms": 0.028}], "energy_above_that_mixture_meV_per_atom": 119}, "notes_on_the_results": {"notes": ["With a gap as narrow as this crystal's, r²SCAN can put the wrong valley lowest, as it does in Ge.", "In a separate calculation of its elastic constants at 0 K, a strain lowered the structure's energy, so it came out mechanically unstable. These values are for it undistorted.", "Through its 6 F, Ag shares edges with 1 Cu and 1 Pt, and corners with 4 Cu and 4 Pt. Through its 6 F, Cu shares edges with 1 Ag and 1 Pt, and corners with 4 Ag and 4 Pt. Through its 6 F, Pt shares edges with 1 Ag and 1 Cu, and corners with 4 Ag and 4 Cu.", "No lower state came from starting with parallel or opposed spins.", "The band gap is indirect, from a point near k = (0.22, 0.15, 0) to A. The least direct gap lies at A. Here k is in the reciprocal axes of the conventional cell."]}, "run_times": {"relaxation_and_ground_state": ["The learned potential PET-MAD, first guess at the structure, which DFT may not use (18 atoms): 15 s on 4 vCPUs (AMD EPYC).", "Our DFT code, r²SCAN single point, 6 runs (18 atoms): from 11 s (75 k-points) to 31 s (64 k-points, spin-polarised, light settings) on 4 vCPUs (AMD EPYC), summing to 2.4 min.", "Our DFT code, r²SCAN relaxation (18 atoms, 64 k-points, 6 steps): 27 s on 4 vCPUs (AMD EPYC).", "Our DFT code, r²SCAN single point with band energies (18 atoms, 100 k-points, bands at 80 k-points): 14 s on 16 vCPUs (AMD EPYC).", "Our DFT code, r²SCAN single point with band energies (18 atoms, 100 k-points, bands at 34 k-points): 28 s on 4 vCPUs (AMD EPYC).", "Our DFT code, r²SCAN+SOC single point with band energies (18 atoms, 75 k-points, bands at 13 k-points): 21 s on 16 vCPUs (AMD EPYC).", "Together these used 23 vCPU-minutes."]}}